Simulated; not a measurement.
{"formula": "Sc(HCO2)3", "space_group": "R-3c", "property": "Bader charges", "method": {"name": "r²SCAN+rVV10, with Bader's analysis of the density", "program": "our DFT code", "known_error": "In our tests on over 100 crystals, our DFT code's and VASP's mean charges of an element differed by 0.01 e in the median, and by about 0.3 e at most, in perchlorates, where our DFT code's match a calculation with all the electrons."}, "notes": ["A Bader charge is not an oxidation state: in a salt it's usually smaller, and in an alloy it also counts how the atoms share the space.", "Our own script averages the atoms' charges, and gives any maximum of the density on a bond between two like atoms of a non-metal or metalloid to those atoms.", "The remaining notes are on the crystal's structure and ground state.", "The gap in r²SCAN+rVV10 is typically 20 to 30% too narrow, by our tests."], "structure": {"cell": {"a": 10.343, "c": 9.05}, "sites": [["Sc", "6b", 0, 0, 0], ["H", "18e", 0.3283, 0, 0.25], ["C", "18e", 0.2223, 0, 0.25], ["O", "36f", 0.0183, 0.1759, 0.372]], "relaxed_in": "r²SCAN+rVV10", "starting_structure": "a measured one from the Crystallography Open Database"}, "values": {"mean_charges_e": {"Sc": 2.22, "H": 0.11, "C": 1.74, "O": -1.3}, "mean_basin_volumes_Å3": {"Sc": 8.3, "H": 6.0, "C": 5.6, "O": 16.0}}, "ground_state": {"method": "r²SCAN+rVV10", "program": "our DFT code", "energy_above_hull_meV_per_atom": 123, "magnetic_order": "none"}, "notes_on_the_results": {"notes": ["The remaining notes are on the crystal's structure and ground state.", "Its volume ends 6% smaller than in the measured structure from which it began. The calculation leaves out thermal and zero-point expansion."]}, "run_times": {"this_property": ["Our DFT code, r²SCAN+rVV10 single point with Bader charges (26 atoms, 175 k-points): 10 s on 16 vCPUs (AMD EPYC)."]}}